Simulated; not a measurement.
{"formula": "Tl3TbBi2Se6", "space_group": "C2/m", "property": "relaxed structure and formation energy", "method": {"name": "r²SCAN+rVV10", "program": "Our DFT code, and our DFT code for spin–orbit coupling"}, "notes": ["A learned potential took the relaxation's first steps, and DFT finished it. No distortion of lower symmetry was looked for, except any that an order of spins or orbitals brings, so the crystal may be unstable against one.", "The values with spin–orbit coupling rest on a further run, with no atom moved. All the others leave it out. In our tests on four compounds of Pb, formation energies lay 0.12 eV per atom below measured enthalpies on average without the coupling, and 0.03 below with it.", "The hull is built from a list of measured and predicted phases of these elements, in the same method. Most of those were relaxed by a learned potential and then loosely by DFT, which in a few left the potential's cell as it was.", "A label such as Tl1 counts that element's sites, in the structure's order.", "Our list of phases has no other structure of this formula, so none was compared.", "Tb is calculated as trivalent, with its 4f electrons held in the core, so their moment and levels are left out. Its PAW file is pslibrary's, regenerated with an added f projector that was set by agreement with VASP.", "Its two gaps alone don't show whether spin–orbit coupling has inverted the bands.", "Without spin–orbit coupling, the gap in r²SCAN+rVV10 of a compound of Pb, Bi or Po can be far wider than the real one, as it is in PbTe and Bi₂Te₃.", "With spin–orbit coupling a gap in r²SCAN+rVV10 is usually too narrow, unless the bands are inverted, so it needn't be nearer the real one than the gap without."], "structure": {"cell": {"a": 7.31, "b": 12.659, "c": 7.971, "beta": 107.8}, "sites": [["Tl", "2a", 0, 0, 0], ["Tl", "4g", 0, 0.3328, 0], ["Tb", "2d", 0, 0.5, 0.5], ["Bi", "4h", 0, 0.1665, 0.5], ["Se", "4i", 0.2442, 0, 0.7135], ["Se", "8j", 0.2348, 0.3365, 0.7138]], "relaxed_in": "r²SCAN+rVV10", "before_relaxation": {"source": "a calculated one from the Alexandria database", "space_group": "C2/m", "cell": {"a": 7.414, "b": 12.843, "c": 8.073, "beta": 107.83}, "sites": [["Tl", "2a", 0, 0, 0], ["Tl", "4g", 0, 0.3327, 0], ["Tb", "2d", 0, 0.5, 0.5], ["Bi", "4h", 0, 0.1664, 0.5], ["Se", "4i", 0.2435, 0, 0.7109], ["Se", "8j", 0.234, 0.3365, 0.7114]]}}, "values": {"formation_energy_eV_per_atom": -0.869, "energy_above_hull_meV_per_atom": 3, "band_gap_eV": 0.97, "gap_is_direct": false, "least_direct_gap_eV": 1.38, "density_g_per_cm3": 7.87, "volume_Å3_per_atom": 29.26, "magnetic_order_without_4f_moments": "none", "formation_energy_with_spin_orbit_eV_per_atom": -0.786, "band_gap_with_spin_orbit_eV": 0.55, "least_direct_gap_with_spin_orbit_eV": 0.95, "dimensions_of_bonding": 3, "is_polar": false, "nearest_neighbours_Å": {"Tb–Se": 2.89, "Bi–Se": 2.94, "Tl–Se": 3.25}, "neighbours": {"Tl1": "6 Se (4 at 3.25 and 2 at 3.30 Å) [TlSe₆ octahedron, angles 79 to 101°]", "Tl2": "6 Se (4 at 3.25 and 2 at 3.29 Å) [TlSe₆ octahedron, angles 79 to 100°]", "Tb": "6 Se at 2.89 Å [TbSe₆ octahedron]", "Bi": "6 Se (2 at 2.94 and 4 at 2.95 Å) [BiSe₆ octahedron, angles 86 to 93°]", "Se1": "1 Tb at 2.89 Å, 2 Bi at 2.94 Å and 3 Tl (2 at 3.25 and 1 at 3.30 Å)", "Se2": "1 Tb at 2.89 Å, 2 Bi at 2.95 Å and 3 Tl (2 at 3.25 and 1 at 3.29 Å)"}, "lowest_mixture_of_other_formulas": [{"formula": "TlBiSe2", "space_group": "R-3m", "share_of_atoms": 0.667, "formation_energy_eV_per_atom": -0.505, "structure_is_from": "the Materials Project"}, {"formula": "TlTbSe2", "space_group": "R-3m", "share_of_atoms": 0.333, "formation_energy_eV_per_atom": -1.605, "structure_is_from": "the Materials Project"}], "energy_above_that_mixture_meV_per_atom": 3}, "notes_on_the_results": {"notes": ["Through its 6 Se, each Tl shares edges with 6 Tl, 2 Tb and 4 Bi, and corners with 2 Tb and 4 Bi. Through its 6 Se, Tb shares edges with 6 Tl and 6 Bi, and corners with 6 Tl. Through its 6 Se, Bi shares edges with 6 Tl, 3 Tb and 3 Bi, and corners with 6 Tl.", "The formation energy is relative to hcp Tl, hcp Tb (with weak ferromagnetic 5d moments in r²SCAN+rVV10; another order or stacking of that metal may lie slightly lower), rhombohedral Bi and trigonal Se.", "Formation energies here have false steps from one lanthanide to the next. The energy above the hull mostly cancels these steps. These calculations overstate the lanthanides' contraction. In our r²SCAN tests against measured cells, insulators' volumes were typically 2% too large with Pr or Nd and 1 to 2% too small with Dy to Tm, against 0.5% too large with Y, La or Lu.", "No moments survive from a start with parallel spins.", "The band gap is indirect, from the zone-boundary point k = (0, 0, 0.5) to the zone-boundary point k = (0, 1, 0). The least direct gap lies at the zone-boundary point k = (0, 1, 0). Here k is in the reciprocal axes of the conventional cell.", "The earlier builds can't add it with PAW files that hold 4f electrons in the core. The two runs' gaps are 0.55 eV with the coupling and 0.96 eV without it."], "on_the_method": {"known_error": "On compounds with a large volume per atom in our tests, it missed measured formation enthalpies by 0.06 eV per atom and volumes by 1.7% on average. Its competing phases and elements may have used any of our builds. Put on one zero, their energies agreed within 0.13 meV per atom in nine of ten, but about one magnetic run in fifty ended in another state."}}, "run_times": {"relaxation_and_ground_state": ["The learned potential PET-OMat, first guess at the structure, which DFT may not use (12 atoms): 7 s on 4 vCPUs (AMD EPYC).", "Our DFT code, r²SCAN+rVV10 single point (12 atoms, 3×3×3 k-mesh, spin-polarised): 52 s on 4 vCPUs (Intel Xeon).", "Our DFT code, r²SCAN+rVV10 relaxation, 2 runs (12 atoms): 21 s (3×3×3 k-mesh, 6 steps) and 26 s (5×5×5 k-mesh, 2 steps) on 16 vCPUs (Intel Xeon).", "Our DFT code, r²SCAN+rVV10 single point with band energies, 2 runs (12 atoms, 24 k-points): 6 s (bands at 70 k-points) and 11 s (bands at 43 k-points) on 16 vCPUs.", "Our DFT code, r²SCAN+rVV10 single point with band energies (12 atoms, 3×3×3 k-mesh, bands at 9 k-points): 23 s on 4 vCPUs (Intel Xeon).", "Our DFT code, r²SCAN+rVV10+SOC single point with band energies (12 atoms, 3×3×3 k-mesh, bands at 9 k-points, with a search for the band edges over many further k-points): 4.0 min on 4 vCPUs (Intel Xeon).", "Together these used 38 vCPU-minutes."]}}